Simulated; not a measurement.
{"formula": "Sr3Ni4P4", "space_group": "Immm", "property": "optical response and colour of a metal", "method": {"name": "r²SCAN", "program": "dft", "known_error": "In our tests on 21 metals, its reflectance near 633 nm missed the measured one by 4 percentage points in the median, but by 19 to 28 in copper, TiN and AuAl₂, and in an earlier test by 38 in VN."}, "notes": ["The spectrum is that of independent particles, without local fields or spin–orbit coupling. The free electrons' damping isn't calculated, but taken as 0.1 eV. The transitions between bands are smeared by 0.1 eV, and their lifetimes, which would smooth peaks and dips, are left out.", "A reflectance is a flat surface's at normal incidence, and the colour is that of its mirror reflection in daylight. They and ε are means over polarisations. The film is free-standing and has that mean ε, and the sunlight is AM1.5G. The sphere is far smaller than the wavelength, and a value for a range is a mean over photon energy.", "The lowest plasmon is taken as the first energy at which ε₁ rises through zero with an ε₂ under 2, or under 5 if that zero is sharp. The strongest peak of energy loss can lie far higher. Over 8 eV ε₁ often grazes zero, so the plasmon can be many eV wide, and another zero could have counted. Its energy hasn't been tested against measurement."], "structure": {"cell": {"a": 3.979, "b": 4.24, "c": 22.834}, "sites": [["Sr", "2a", 0, 0, 0], ["Sr", "4j", 0.5, 0, 0.149], ["Ni", "4i", 0, 0, 0.2499], ["Ni", "4j", 0.5, 0, 0.4007], ["P", "4i", 0, 0, 0.4464], ["P", "4j", 0.5, 0, 0.3006]], "relaxed_in": "r²SCAN", "starting_structure": "a calculated one from the Alexandria database"}, "values": {"unscreened_plasma_energy_of_free_electrons_eV": 3.17, "least_unscreened_plasma_energy_over_polarisations_eV": 2.51, "polarisation_of_plasmon_and_onset": "along a", "lowest_plasmon_eV": 15.28, "interband_onset_eV": null, "reflectance_percent": {"450 nm": 38, "550 nm": 38, "633 nm": 44, "650 nm": 45}, "permittivity_at_633_nm": {"ε1": -0.02, "ε2": 9.8}, "interband_ε2": {"0.5 eV": 36, "0.75 eV": 24, "1 eV": 17, "1.25 eV": 14, "1.5 eV": 12, "2 eV": 9.3, "3 eV": 6.3, "5 eV": 6.4}, "plasmonic_quality_−ε1/ε2_at_633_nm": 0.0, "colour_CIELAB": {"L*": 69, "a*": 2, "b*": 3, "C*": 3}, "sunlight_absorbed_by_an_opaque_piece_percent": 53, "daylight_through_a_10_nm_film_percent": 44, "width_of_hyperbolic_range_eV": 0.0, "absorption_of_a_small_sphere_in_water_um2_per_um3": {"400 to 700 nm": 25, "700 to 1350 nm": 8.0}, "mean_interband_ε2_from_800_to_2500_nm": 19}, "ground_state": {"method": "r²SCAN", "program": "dft", "energy_above_hull_meV_per_atom": 79, "magnetic_order": "none"}, "notes_on_the_results": {"notes": ["The free electrons' plasma energy is 3.17 eV (3.8 along a, 3.0 along b and 2.5 along c). The plasmon is given for light polarised along a, where the crystal conducts best. That polarisation's ε₁ first rises through zero at 1.17 eV, but with an ε₂ of 13 that is too damped to count as a plasmon. The lowest zero that is sharp, or has little loss, is the plasmon at 15.28 eV. By axis, the lowest plasmons are: none under 8 eV (a zero at 1.17 eV is too damped) along a, none under 8 eV (a zero at 1.03 eV is too damped) along b and 2.89 eV along c.", "Up to 8 eV, the mean ε₂ of the transitions between bands has a local peak of 6.7 at 6.0 eV. For light polarised along a, the ε₂ of the transitions between bands is already over 1 at 0.3 eV, the lowest energy that is looked at, so no onset is given. A clear window, in which it stays under 1 just above the plasmon, is looked for only where the plasmon lies under 5 eV.", "At 633 nm, by axis, ε is −0.52 + 11i along a, 4.8 + 9.7i along b and −4.4 + 9.0i along c. Depending on the polarisation, it reflects 44% along a, 36% along b and 53% along c, a contrast of 17 points.", "Between 0.5 and 5 eV, a small sphere of it in water absorbs with its most prominent peak at 2.80 eV, where its cross-section for each volume is 36 μm² per μm³ and ε is −1.4 + 4.6i for the polarisation that absorbs most. The sphere's plasmon needs ε₁ near −3.5 and a small ε₂.", "From 1.03 eV to 2.89 eV, ε₁ is negative for one polarisation and positive for another, and that is the widest of several such stretches. But to count as hyperbolic it has to be larger in size than ε₂ in both, and no such range is 0.05 eV wide. Within that stretch it comes nearest at 1.44 eV, where ε is 3.3 + 15i along a, 10 + 5.9i along b and −14 + 16i along c."]}, "run_times": {"this_property": ["r²SCAN single point with independent-particle optics (11 atoms, 324 k-points, 162-point k-mesh for the optics, 155 bands, k·p interpolation between the k-points): 3.9 min on 4 vCPUs (Intel Xeon)."]}}